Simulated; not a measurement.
{"formula": "Ba2Mg6Si3", "space_group": "P-62m", "property": "optical response and colour of a metal", "method": {"name": "r²SCAN", "program": "dft", "known_error": "In our tests on 21 metals, its reflectance near 633 nm missed the measured one by 4 percentage points in the median, but by 19 to 28 in copper, TiN and AuAl₂, and in an earlier test by 38 in VN."}, "notes": ["The spectrum is that of independent particles, without local fields or spin–orbit coupling. The free electrons' damping isn't calculated, but taken as 0.1 eV. The transitions between bands are smeared by 0.1 eV, and their lifetimes, which would smooth peaks and dips, are left out.", "A reflectance is a flat surface's at normal incidence, and the colour is that of its mirror reflection in daylight. They and ε are means over polarisations. The film is free-standing and has that mean ε, and the sunlight is AM1.5G. The sphere is far smaller than the wavelength, and a value for a range is a mean over photon energy. The dip is the lowest clear local minimum from 390 to 750 nm, and its place is only rough.", "The lowest plasmon is taken as the first energy at which ε₁ rises through zero with an ε₂ under 2, or under 5 if that zero is sharp. The strongest peak of energy loss can lie far higher. Over 8 eV ε₁ often grazes zero, so the plasmon can be many eV wide, and another zero could have counted. Its energy hasn't been tested against measurement."], "structure": {"cell": {"a": 8.461, "c": 4.608}, "sites": [["Ba", "2c", "1/3", "2/3", 0], ["Mg", "3f", 0.2034, 0, 0], ["Mg", "3g", 0.7032, 0, 0.5], ["Si", "3g", 0.365, 0, 0.5]], "relaxed_in": "r²SCAN", "starting_structure": "a calculated one from the Alexandria database"}, "values": {"unscreened_plasma_energy_of_free_electrons_eV": 2.12, "least_unscreened_plasma_energy_over_polarisations_eV": 1.61, "polarisation_of_plasmon_and_onset": "along c", "lowest_plasmon_eV": 11.33, "interband_onset_eV": null, "reflectance_percent": {"450 nm": 47, "550 nm": 53, "633 nm": 45, "650 nm": 45}, "permittivity_at_633_nm": {"ε1": 12, "ε2": 16}, "dip_in_reflectance": {"wavelength_nm": 450, "reflectance_percent": 47}, "interband_ε2": {"0.5 eV": 26, "0.75 eV": 11, "1 eV": 7.5, "1.25 eV": 15, "1.5 eV": 18, "2 eV": 16, "3 eV": 17, "5 eV": 4.3}, "colour_CIELAB": {"L*": 77, "a*": -7, "b*": 2, "C*": 8}, "sunlight_absorbed_by_an_opaque_piece_percent": 52, "daylight_through_a_10_nm_film_percent": 20, "width_of_hyperbolic_range_eV": 0.0, "absorption_of_a_small_sphere_in_water_um2_per_um3": {"400 to 700 nm": 12, "700 to 1350 nm": 4.1}, "mean_interband_ε2_from_800_to_2500_nm": 15}, "ground_state": {"method": "r²SCAN", "program": "dft", "energy_above_hull_meV_per_atom": 49, "magnetic_order": "none"}, "notes_on_the_results": {"notes": ["The free electrons' plasma energy is 2.12 eV (1.6 across c and 2.9 along c). The plasmon is given for light polarised along c, where the crystal conducts best. That polarisation's ε₁ first rises through zero at 0.71 eV, but with an ε₂ of 5.8 that is too damped to count as a plasmon. The lowest zero that is sharp, or has little loss, is the plasmon at 11.33 eV.", "Up to 8 eV, the mean ε₂ of the transitions between bands has local peaks of 27 at 0.4 eV, 21 at 1.4 eV and 25 at 2.2 eV. For light polarised along c, the ε₂ of the transitions between bands is already over 1 at 0.3 eV, the lowest energy that is looked at, so no onset is given. A clear window, in which it stays under 1 just above the plasmon, is looked for only where the plasmon lies under 5 eV.", "At 633 nm, depending on the polarisation, it reflects 46% across c and 42% along c, a contrast of 4 points.", "The absorption of a small sphere of it in water has no strong, clear peak between 0.5 and 5 eV, but rises to 119 μm² per μm³ by 5 eV. The sphere's plasmon needs ε₁ near −3.5 and a small ε₂.", "From 0.3 eV, the lowest energy that is looked at, to 0.67 eV, ε₁ is negative for one polarisation and positive for another, and that is the widest of several such stretches. But to count as hyperbolic it has to be larger in size than ε₂ in both, and no such range is 0.05 eV wide. Within that stretch it comes nearest at 0.40 eV, where ε is 17 + 33i across c and −26 + 32i along c."]}, "run_times": {"this_property": ["r²SCAN single point with independent-particle optics (11 atoms, 250 k-points, 136 bands, k·p interpolation between the k-points): 86 s on 4 vCPUs (AMD EPYC)."]}}